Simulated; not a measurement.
{"series": "Core levels after a step on bare Ge(100), with buckled dimers (p(2×2)): HfL₄ dissociates at its bond to L", "what_changes": "the ligand L", "about": "These values are gathered from the members' own records, and the series may have further members that aren't given here. A pair of members is compared in the methods that have both. The methods disagree on it if two put it in opposite orders, each by more than any stated margin, and it's otherwise too close to tell if one is within that margin. Signs are counted likewise. A percentage is null where the mean size is within the margin. Agreement between methods doesn't show that they're right.", "quantities": [{"quantity": "Hf 4f7/2 binding energy from the clean face's vacuum level, in eV", "methods_and_checks": ["Plane-wave PAW DFT in VASP 6.6.1, as the difference of total energies with and without a core hole, corrected on a surface for the hole's periodic images. Each functional takes the same structure, which r²SCAN+rVV10 in our DFT code relaxed, mostly from a learned potential's proposal. Each element's binding energies are tied to one measured line, so the functionals' agreement on their size shows little, and it's their changes between members that test them. The runs have a frozen core, and on our test molecules r²SCAN's 2p shifts of Al, Si, P and S were on average 6 to 7% larger than all-electron PySCF's, by up to 0.6 eV, and some metals' were off by as large a share or more. A small shift whose initial- and final-state parts nearly cancel can be off by a larger one. A member with unlike atoms of an element gives the sort that its note names. Unless the quantity names an element, that atom can be of another element from one member to the next, as the one that binds comes first. Outside metals each face has its own zero, its vacuum level, so a change of binding energy between faces includes that of their potentials, and spectra wouldn't show it as it stands. Members can differ in their site and coverage, and their own records have the known errors."], "members": [{"member": "Cl", "note": "4f7/2 of Hf in Cl3Hf, bonded to 3 Cl, and to 2 Ge of the surface; its own record has a doubt; its sort is unchecked against measurements. Its energy was slow to settle, probably as electrons drifted into a level that the hole pulls down, so every functional's value may include some or all of that transfer.", "r²SCAN": 21.41, "HSE06": 21.38, "PBEsol": 21.03}, {"member": "NEtMe", "note": "4f7/2 of Hf in C9H24HfN3, bonded to 3 N, and to 2 Ge of the surface; its own record has a doubt; its sort is unchecked against measurements. Its energy was slow to settle, probably as electrons drifted into a level that the hole pulls down, so every functional's value may include some or all of that transfer.", "PBEsol": 20.35}, {"member": "NMe₂", "note": "4f7/2 of Hf in C6H18HfN3, bonded to 3 N, and to 2 Ge of the surface; its own record has a doubt; its sort is unchecked against measurements. Its energy was slow to settle, probably as electrons drifted into a level that the hole pulls down, so every functional's value may include some or all of that transfer.", "HSE06": 20.63, "PBEsol": 20.37}]}, {"quantity": "shift from the substrate's own line, of a surface atom that the species has changed, in eV", "methods_and_checks": ["Plane-wave PAW DFT in VASP 6.6.1, as the difference of total energies with and without a core hole, corrected on a surface for the hole's periodic images. Each functional takes the same structure, which r²SCAN+rVV10 in our DFT code relaxed, mostly from a learned potential's proposal. Each element's binding energies are tied to one measured line, so the functionals' agreement on their size shows little, and it's their changes between members that test them. The runs have a frozen core, and on our test molecules r²SCAN's 2p shifts of Al, Si, P and S were on average 6 to 7% larger than all-electron PySCF's, by up to 0.6 eV, and some metals' were off by as large a share or more. A small shift whose initial- and final-state parts nearly cancel can be off by a larger one. A member with unlike atoms of an element gives the sort that its note names. Unless the quantity names an element, that atom can be of another element from one member to the next, as the one that binds comes first. Outside metals each face has its own zero, its vacuum level, so a change of binding energy between faces includes that of their potentials, and spectra wouldn't show it as it stands. Members can differ in their site and coverage, and their own records have the known errors."], "members": [{"member": "Cl", "note": "3d5/2 of surface Ge bonded to 3 Ge, and to Cl of the species; its sort is unchecked against measurements", "r²SCAN": 0.34, "HSE06": 0.38, "PBEsol": 0.29}, {"member": "NEtMe", "note": "3d5/2 of surface Ge bonded to 3 Ge, and to N of the species; its sort is unchecked against measurements", "r²SCAN": 0.3, "HSE06": 0.34, "PBEsol": 0.25}, {"member": "NMe₂", "note": "3d5/2 of surface Ge bonded to 3 Ge, and to N of the species; its sort is unchecked against measurements", "r²SCAN": 0.08, "HSE06": 0.1, "PBEsol": 0.06}], "agreement": {"margin": 0.1, "all methods": {"on_each_member's_sign": {"agree": 2, "disagree": 0, "too_close_to_tell": 1}, "on_each_pair's_order": {"agree": 2, "disagree": 0, "too_close_to_tell": 1}}, "HSE06 against r²SCAN": {"on_each_member's_sign": {"agree": 2, "disagree": 0, "too_close_to_tell": 1}, "on_each_pair's_order": {"agree": 2, "disagree": 0, "too_close_to_tell": 1}, "mean_difference": 0.0333, "mean_absolute_difference_as_percent_of_the_mean_size": 13.9, "mean_absolute_difference_in_changes_between_members_as_percent_of_their_mean_size": 7.7}, "PBEsol against r²SCAN": {"on_each_member's_sign": {"agree": 2, "disagree": 0, "too_close_to_tell": 1}, "on_each_pair's_order": {"agree": 2, "disagree": 0, "too_close_to_tell": 1}, "mean_difference": -0.04, "mean_absolute_difference_as_percent_of_the_mean_size": 16.7, "mean_absolute_difference_in_changes_between_members_as_percent_of_their_mean_size": 11.5}}}, {"quantity": "N 1s binding energy from the clean face's vacuum level, in eV", "methods_and_checks": ["Plane-wave PAW DFT in VASP 6.6.1, as the difference of total energies with and without a core hole, corrected on a surface for the hole's periodic images. Each functional takes the same structure, which r²SCAN+rVV10 in our DFT code relaxed, mostly from a learned potential's proposal. Each element's binding energies are tied to one measured line, so the functionals' agreement on their size shows little, and it's their changes between members that test them. The runs have a frozen core, and on our test molecules r²SCAN's 2p shifts of Al, Si, P and S were on average 6 to 7% larger than all-electron PySCF's, by up to 0.6 eV, and some metals' were off by as large a share or more. A small shift whose initial- and final-state parts nearly cancel can be off by a larger one. A member with unlike atoms of an element gives the sort that its note names. Unless the quantity names an element, that atom can be of another element from one member to the next, as the one that binds comes first. Outside metals each face has its own zero, its vacuum level, so a change of binding energy between faces includes that of their potentials, and spectra wouldn't show it as it stands. Members can differ in their site and coverage, and their own records have the known errors."], "members": [{"member": "NEtMe", "note": "1s of N in C9H24HfN3, bonded to 2 C and Hf, and to Ge of the surface; its sort is unchecked against measurements", "r²SCAN": 403.64, "HSE06": 403.68, "PBEsol": 403.71}, {"member": "NMe₂", "note": "1s of N in C6H18HfN3, bonded to 2 C and Hf, and to Ge of the surface; its sort is unchecked against measurements", "r²SCAN": 403.9, "HSE06": 403.93, "PBEsol": 403.97}], "agreement": {"margin": 0.1, "all methods": {"on_each_member's_sign": {"agree": 2, "disagree": 0}, "on_each_pair's_order": {"agree": 1, "disagree": 0}}, "HSE06 against r²SCAN": {"on_each_member's_sign": {"agree": 2, "disagree": 0}, "on_each_pair's_order": {"agree": 1, "disagree": 0}, "mean_difference": 0.035, "mean_absolute_difference_as_percent_of_the_mean_size": 0.0, "mean_absolute_difference_in_changes_between_members_as_percent_of_their_mean_size": 3.8}, "PBEsol against r²SCAN": {"on_each_member's_sign": {"agree": 2, "disagree": 0}, "on_each_pair's_order": {"agree": 1, "disagree": 0}, "mean_difference": 0.07, "mean_absolute_difference_as_percent_of_the_mean_size": 0.0, "mean_absolute_difference_in_changes_between_members_as_percent_of_their_mean_size": 0.0}}}, {"quantity": "C 1s binding energy from the clean face's vacuum level, in eV", "methods_and_checks": ["Plane-wave PAW DFT in VASP 6.6.1, as the difference of total energies with and without a core hole, corrected on a surface for the hole's periodic images. Each functional takes the same structure, which r²SCAN+rVV10 in our DFT code relaxed, mostly from a learned potential's proposal. Each element's binding energies are tied to one measured line, so the functionals' agreement on their size shows little, and it's their changes between members that test them. The runs have a frozen core, and on our test molecules r²SCAN's 2p shifts of Al, Si, P and S were on average 6 to 7% larger than all-electron PySCF's, by up to 0.6 eV, and some metals' were off by as large a share or more. A small shift whose initial- and final-state parts nearly cancel can be off by a larger one. A member with unlike atoms of an element gives the sort that its note names. Unless the quantity names an element, that atom can be of another element from one member to the next, as the one that binds comes first. Outside metals each face has its own zero, its vacuum level, so a change of binding energy between faces includes that of their potentials, and spectra wouldn't show it as it stands. Members can differ in their site and coverage, and their own records have the known errors."], "members": [{"member": "NEtMe", "note": "1s of C in C9H24HfN3, bonded to 3 H and N; its sort is unchecked against measurements", "r²SCAN": 290.55, "HSE06": 290.54, "PBEsol": 290.42}, {"member": "NMe₂", "note": "1s of C in C6H18HfN3, bonded to 3 H and N; its sort is unchecked against measurements", "r²SCAN": 290.63, "HSE06": 290.63, "PBEsol": 290.49}], "agreement": {"margin": 0.1, "all methods": {"on_each_member's_sign": {"agree": 2, "disagree": 0}, "on_each_pair's_order": {"agree": 0, "disagree": 0, "too_close_to_tell": 1}}, "HSE06 against r²SCAN": {"on_each_member's_sign": {"agree": 2, "disagree": 0}, "on_each_pair's_order": {"agree": 0, "disagree": 0, "too_close_to_tell": 1}, "mean_difference": -0.005, "mean_absolute_difference_as_percent_of_the_mean_size": 0.0, "mean_absolute_difference_in_changes_between_members_as_percent_of_their_mean_size": null}, "PBEsol against r²SCAN": {"on_each_member's_sign": {"agree": 2, "disagree": 0}, "on_each_pair's_order": {"agree": 0, "disagree": 0, "too_close_to_tell": 1}, "mean_difference": -0.135, "mean_absolute_difference_as_percent_of_the_mean_size": 0.0, "mean_absolute_difference_in_changes_between_members_as_percent_of_their_mean_size": null}}}]}